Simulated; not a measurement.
{"formula": "Mg2CoV2O8", "space_group": "Cmce", "property": "band gap", "method": {"name": "HSE06, without phonons or spin–orbit coupling", "program": "dft", "known_error": "In our tests on 44 magnetic insulators of 3d metals, HSE06 missed the measured gap, mostly an edge of absorption, by 0.7 eV on average, and was usually too wide."}, "notes": ["The least direct gap is taken within one spin.", "Excitations within a partly filled d shell can absorb light far below this gap.", "Coordinates of k are in the reciprocal axes of the conventional cell.", "The remaining notes are on the crystal's structure and ground state.", "r²SCAN+U can choose the wrong magnetic order, or give one to a crystal that really has none."], "caution": "The crystal's structure or ground state is in some doubt; see the notes after the results.", "structure": {"cell": {"a": 6.034, "b": 11.435, "c": 8.301}, "sites": [["Mg", "8e", 0.25, 0.1345, 0.25], ["Co", "4a", 0, 0, 0], ["V", "8f", 0, 0.1214, 0.6195], ["O", "8f", 0, 0.0017, 0.247], ["O", "8f", 0, 0.249, 0.7266], ["O", "16g", 0.2288, 0.1177, 0.5004]], "relaxed_in": "r²SCAN+U (U = 2.3 eV on Co and 1 eV on V)", "starting_structure": "a calculated one from the Materials Project"}, "values": {"band_gap_eV": 3.68, "gap_type": "indirect, but nearly direct", "valence_top_at": "Γ", "conduction_bottom_at": "zone-boundary point k = (0, 1, 0)", "least_direct_gap_eV": 3.71, "least_direct_gap_at": "zone-boundary point k = (0, 1, 0)", "sizes_of_the_largest_moments_within_atomic_spheres_μB": {"Co": 2.6}}, "ground_state": {"method": "r²SCAN+U", "program": "dft", "energy_above_hull_meV_per_atom": 0, "band_gap_eV": 2.77, "magnetic_order": "ferromagnetic", "kind_of_order_is_decided_in_this_method": false}, "notes_on_the_results": {"notes": ["Both edges belong to the minority spin.", "The remaining notes are on the crystal's structure and ground state.", "The magnetic order is undecided, since the lowest states are too close to rank with confidence."]}, "run_times": {"this_property": ["HSE06 single point with band energies (26 atoms, 32 k-points, bands at 2 k-points, spin-polarised): 2.3 min on 16 vCPUs (Intel Xeon)."]}}